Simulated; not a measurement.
{"fragment": "C2H4", "formula": "C2H4", "face": "tetragonal MoSi₂(112)", "about": "Part of a network of reactions for the thermal atomic layer deposition of MoSi2 on itself. The slab was cut from the crystal at rev-vdW-DF2's lattice (a = 3.215, c = 7.867 Å), and is 8.3 Å thick, with its lowest 57% of atoms held and Si outermost. In rev-vdW-DF2 it had the lowest surface energy of 19 endings of 9 low-index faces that aren't polar, each in its smallest cell, at chemical potentials midway between those of the film's equilibria with its two neighbouring solids. In rev-vdW-DF2's tests of this slab with Cl, CO and an adatom, a finer k-mesh than the energies' moved an energy of adsorption by up to 0.02 eV (1.8%), a wider cell (where the site was the same) by 0.03 eV (2.3%), and more held layers by 0.09 eV (7.4%), where the percentages are of those energies' mean size. Its outer atoms shift off their symmetric places, in patterns that lie within 0.02 eV a cell of one another. The film is taken to be this form of the crystal, though it may grow in another, or be amorphous.", "method": "Plane-wave PAW DFT. rev-vdW-DF2 made the structures and vibrations, from starts that learned potentials proposed, and r²SCAN+rVV10, optB88-vdW and RPBE are single points on those structures. optB88-vdW is close kin to rev-vdW-DF2, so their agreement shows little, and RPBE has no dispersion, so it binds large fragments too weakly. A star marks what is adsorbed. Each fragment is alone in its cell on a clean face, where a film that grows is crowded and rough. Energies are electronic, with no zero-point energy unless they say so. The slab is Mo24Si60, with its lowest 48 atoms held, in a cell of 1.24 nm² by 25 Å, with a dipole correction. Its k-mesh is 2×2 shifted for structures and 3×3 for energies, which are extrapolated from a Gaussian smearing of 0.2 eV. Each energy had a search for lower electronic states. rev-vdW-DF2's also tested for a magnet, and the other methods have spin only where it found one. Free molecules and solids were relaxed in rev-vdW-DF2 too, in cells and meshes of their own, and each method has one cutoff for them and the slab. Atoms count as bonded within 1.22 times the sum of their covalent radii plus 0.1 Å, and hollows of different stacking aren't told apart. Wavenumbers are with the slab held still, so by the reduced mass the stretch of a bond to one of its atoms is too low, by up to about half where that atom is much the lighter.", "search": "The learned potential PET-MAD relaxed 40 starts, which were made by docking it at random sites. It then tried 16 changes to the lowest. Another learned potential relaxed 96 more starts. DFT relaxed 2 of the proposed structures.", "known_errors": ["Against 9 binding energies of H, O and small molecules on Ru, Rh and Ir, derived from measurements, the mean absolute error was 0.33 eV (29% of the mean size) in rev-vdW-DF2, 0.49 (43%) in r²SCAN+rVV10, 0.33 (29%) in optB88-vdW and 0.29 (25%) in RPBE. In rev-vdW-DF2, all of them were too strong. RPBE's error is mostly that of NH₃ and two alkanes, which it binds too weakly or not at all. In rev-vdW-DF2, 7 differences between them of over 0.2 eV (0.61 on average) were 25% off, and 100% had the right sign. So rev-vdW-DF2 missed our pass mark (0.2 eV and 25%, with differences under 50% off and 85% right in sign). Trends between faces are barely tested. No measured case had a halogen, a precursor or a large ligand, or was on Mo or a compound.", "A random 75 early fragments were searched again, about three times as hard and from another seed. In rev-vdW-DF2 that found a state over 0.1 eV lower (3% of a mean formation energy) in 6 of them, by at most 0.8 eV. The larger ones among them had had about 50 to 65 starts on PET-MAD, where later ones have 112."], "adsorption_energy_eV": {"reaction": "C2H4(g) → C2H4*", "rev-vdW-DF2": -1.32, "r²SCAN+rVV10": -1.52, "optB88-vdW": -1.29, "RPBE": -0.71, "range": "0.81 eV, 67% of their mean size (0.23 eV without RPBE)", "signs": "agree"}, "formation_energy_eV": {"reaction": "2 CH4(g) → C2H4* + 2 H2(g)", "rev-vdW-DF2": 1.04, "r²SCAN+rVV10": 1.1, "optB88-vdW": 1.02, "RPBE": 1.71, "range": "0.69 eV, 57% of their mean size (0.08 eV without RPBE)", "signs": "agree"}, "desorption": {"about": "Whole, by detailed balance with an ideal gas, assuming that every collision sticks with no barrier, on 15 sites a nm². It may react sooner. The adsorbate's atoms vibrate harmonically on a rigid slab, with imaginary modes and those under 50 cm⁻¹ raised to that, which understates the entropy of what is loosely bound.", "°C": [200, 300, 400], "rev-vdW-DF2_zero_point_change_on_adsorbing_eV": 0.07, "free_energy_of_adsorption_at_10_Pa_eV": {"rev-vdW-DF2": [-0.04, 0.22, 0.47], "r²SCAN+rVV10": [-0.24, 0.02, 0.27], "optB88-vdW": [-0.02, 0.24, 0.5], "RPBE": [0.56, 0.82, 1.08]}, "log10_rate_constant_per_s": {"rev-vdW-DF2": [3.8, 6.1, 7.7], "r²SCAN+rVV10": [1.6, 4.3, 6.1], "optB88-vdW": [4.0, 6.3, 7.8], "RPBE": [10.2, 11.4, 12.2], "range": [8.6, 7.1, 6.1], "range_without_RPBE": [2.4, 2.0, 1.7]}}, "in_rev-vdW-DF2": {"bonded": "C to 1 Si (×2)", "bonds_to_the_slab_Å": {"C1–Si(s)": [1.91], "C4–Si(s)": [1.97]}, "own_bonds_Å": {"C1–H2": 1.1, "C1–H3": 1.1, "C1–C4": 1.54, "C4–H5": 1.1, "C4–H6": 1.1}, "bader_charge_e": -1.15, "bader_charges_e": {"C1": -0.63, "H2": 0.01, "H3": 0.01, "C4": -0.59, "H5": 0.01, "H6": 0.02}, "work_function_eV": {"clean": 4.58, "with_it": 4.34}, "largest_move_of_a_slab_atom_Å": 0.56, "wavenumbers_cm-1": "127 146 256 447 556 628 726 950 990 1030 1130 1192 1368 1385 2913 2947 2984 3005", "poses_and_their_eV_above_it_on_the_structures_mesh": [["C to 1 Si (×2)", 0.0], ["C to 1 Si (×2)", 0.09]], "structure_Å": "C1 0.00 0.00 1.79; H2 -0.30 -0.94 2.28; H3 0.69 0.54 2.46; C4 -1.22 0.86 1.42; H5 -0.99 1.93 1.48; H6 -2.08 0.66 2.09; Si(s) 0.80 -0.41 0.11; Si(s) -1.98 0.44 -0.35"}, "run_times": ["a search for a fragment's poses with the learned potential PET-MAD (90 atoms): 191 s on 16 vCPUs (AMD EPYC).", "relaxations with a learned potential, and not DFT (90 atoms): 9 s on one shared H100.", "rev-vdW-DF2 relaxation of a slab, 3 runs (84 to 90 atoms): 23 to 134 s each on 16 vCPUs (AMD EPYC).", "rev-vdW-DF2 single point on a slab, with a search for lower electronic states, 3 runs (84 to 90 atoms): 16 to 343 s each on 16 vCPUs (AMD EPYC).", "r²SCAN+rVV10 single point on a slab, with a search for lower electronic states, 2 runs (84 to 90 atoms): 92 to 151 s each on 16 vCPUs (AMD EPYC).", "optB88-vdW single point on a slab, with a search for lower electronic states, 2 runs (84 to 90 atoms): 29 to 52 s each on 16 vCPUs (AMD EPYC).", "RPBE single point on a slab, with a search for lower electronic states, 2 runs (84 to 90 atoms): 41 s each on 16 vCPUs (AMD EPYC).", "rev-vdW-DF2 force constants of an adsorbate by finite differences in the DFT code (90 atoms): 585 s on 16 vCPUs (AMD EPYC)."]}